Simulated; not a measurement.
{"formula": "Sr3Co(CN)3", "space_group": "P6_3/m", "property": "point defect", "of": {"defect": "O on N's site"}, "method": {"name": "r²SCAN supercell at one k-point, searched from several starting structures in PBEsol, corrected for its size, and set against HSE06's band edges", "program": "VASP 6.6.1, with our DFT code for the band edges and the permittivity, and pydefect 0.10.1 for the correction"}, "notes": ["Charges from +1 to −1 were calculated, in a supercell of 60 atoms whose images lie 10.2 Å apart. There, at one mean-value k-point, away from Γ, VASP relaxed ten defect structures with PBEsol, and then, with r²SCAN, the best at each charge that the defect held. A relaxation stops, often at its first step in the second functional, once it is predicted to gain under 4 meV more in the first or 8 meV in the second, and that gain is counted. One that runs out of steps may have up to 50 meV left. The size correction (after Kumagai and Oba) uses a static permittivity of 10.2 to 12.8 by axis.", "N₂ and O₂ are taken as no richer than at 1000 K and 1 bar, and all else is at 0 K.", "Only the nearest neighbours are listed, so longer bonds may be left out. HSE06 may make the gap of a non-magnetic compound of Co far too wide, as it does pyrite's by over 1 eV, so levels may lie nearer one edge or both than is given. The edges' error also passes into the formation energies of charged states, and of those with a shallow or localised carrier.", "The remaining notes are on the crystal's structure and ground state.", "The gap in r²SCAN is typically 20 to 30% too narrow, by our tests."], "caution": "Some of these results are doubtful; see the notes after them.", "values": {"host_band_gap_eV": 1.69, "stable_charges": null, "transition_levels": [{"charges": "+1/0", "above_valence_band_eV": null, "below_conduction_band_eV": null}, {"charges": "0/-1", "above_valence_band_eV": null, "below_conduction_band_eV": null}], "formation_energy_with_fermi_level_at_valence_band_top_eV": {"+1": 1.61, "0": null, "-1": 3.84}, "formation_energy_with_fermi_level_in_mid_gap_eV": null, "growth_for_these_energies": {"favours_the_defect": "most", "chemical_potentials_from_elements_at_0_K_eV": {"O": -4.99, "N": -1.49}, "in_equilibrium_with": ["elemental C", "elemental Co", "solid SrO from the Materials Project"]}, "unpaired_electrons": {"+1": 0, "0": 1, "-1": 0}}, "structure": {"cell": {"a": 8.68, "c": 5.389}, "sites": [["Sr", "6h", 0.372, 0.0655, 0.25], ["Co", "2c", "1/3", "2/3", 0.25], ["C", "6h", 0.1492, 0.6957, 0.25], ["N", "6h", 0.0236, 0.7248, 0.25]], "relaxed_in": "r²SCAN", "starting_structure": "a calculated one from the Materials Project"}, "ground_state": {"method": "r²SCAN", "program": "our DFT code", "energy_above_hull_meV_per_atom": 0, "magnetic_order": "none"}, "notes_on_the_results": {"notes": ["Aligned by the mean electrostatic potential, HSE06's valence-band top lies 0.17 eV below r²SCAN's, and its conduction-band bottom 0.29 eV above r²SCAN's, whose gap is 1.22 eV with the supercell's settings. Unless it is said below, a deep level stays put while those edges move, so its depth changes by that edge's shift.", "At a charge of +1, it has 1 C at 1.27 Å, where N had 1 C at 1.24 Å. At a charge of −1, it has 1 C at 1.40 Å, where N had 1 C at 1.24 Å, and lies 0.6 Å off the site. At a charge of 0 the defect has the localised electron. 26% of its orbital is on one Co, with 28% in all on two C, 13% on one O, 8% on one N and 7% on one Sr nearby. The Co's 3 bonds to C, of 1.67 to 1.76 Å, change by between −0.02 and +0.08 Å. At one C, the angle between its two bonds closes from 173° to 153°.", "The following capture's numbers are only for information, and aren't settled, since the energy of one of its two charges isn't. At a charge of 0 the defect can capture a hole from the valence-band top, which frees 1.02 eV. The atoms then move, by 2.4 amu^½ Å in mass-weighted distance, and give 0.62 eV to phonons, so the emission peaks at 0.40 eV. Of that relaxation, 0.15 eV is the correction for the cell's size, mostly for the ions' polarisation beyond it. The motion and its forces are only those within the cell. By the forces that set off that motion, the phonons' mean energy is 68 meV, and so the Huang–Rhys factor is 9.1. That makes the band 0.49 eV wide at half its height in the cold, and 0.52 eV at 300 K. The two states' parabolas cross 0.06 eV up, which is the classical barrier to capture without light. Any error in HSE06's gap passes into these energies.", "At a charge of 0 the electron is loosely trapped. In our tests such ones came out up to 1.1 eV deeper than in HSE06, so that charge's energy and levels aren't settled. That charge may be the lowest in mid-gap, so the energy there isn't settled.", "These numbers aren't settled, and are only for information. The charges that came out stable are +1, 0 and −1. With the Fermi level at the valence-band top, the formation energy came out at 2.63 eV at a charge of 0. A localised carrier's energy is from an orbital of the distorted cell without it, and moves with its band edge from r²SCAN to HSE06. Counted from the valence-band top, the runs put the level (+1/0) at 1.02 eV and the level (0/−1) at 1.21 eV. In mid-gap the formation energy came out at 2.45 eV."], "on_the_method": {"known_error": "Twenty donors' levels were 0.15 eV from measured ones on average, but the seven deeper than 0.1 eV were 0.4 off and the worst 1.4; formation energies were 0.5 eV off for Schottky and Frenkel pairs, nearly all in halides, and a like calculation of neutral oxygen vacancies was 0.8 eV off."}}, "run_times": {"this_property": ["Our DFT code, r²SCAN single point (20 atoms, 45 k-points): 8 s on 4 vCPUs (Intel Xeon 6975P-C).", "Our DFT code, HSE06 single point with band energies (20 atoms, 45 k-points, bands at 1 k-point): 74 s on 16 vCPUs (AMD EPYC).", "Our DFT code, r²SCAN single point with band energies (20 atoms, 96 k-points, bands at 4 k-points): 18 s on 4 vCPUs (AMD EPYC).", "Our DFT code, r²SCAN DFPT Γ-point phonons, permittivity and Born charges with their ground state (20 atoms, 45 k-points, further k-points of its own for the field's response): 50 s on 16 vCPUs (AMD EPYC).", "pydefect, finite-size charge corrections, 20 runs: 2 to 4 s each on 4 vCPUs (AMD EPYC), summing to 53 s.", "Its runs, timed or not, include those on the perfect crystal, and any on an element, but not those behind its hull of competing phases."]}}